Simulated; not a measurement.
{"subject": "Diffusion of one Cr adatom on bare θ-TaN(0001), ending in Ta", "series": ["Adatoms on bare θ-TaN(0001), ending in Ta, in which the adatom changes", "Cr adatoms on bare faces of compounds and semiconductors, in which the substrate changes"], "substrate": "The cell has Ta₄₈N₃₆ and one adatom, in 10.15 × 10.15 Å at 120°, and is 24.1 Å high. The slab was cut from the bulk crystal, with 7 atomic layers, and Ta outermost on both sides. The lowest 3 are held at the bulk's places. Its lattice constants are r²SCAN+rVV10's. θ-TaN has the structure of WC, and isn't the usual hexagonal phase, ε. Barrier films are mostly cubic or amorphous. The clean slab was relaxed in each semilocal method, also from one random shake, which found nothing lower by over 0.02 eV.", "method": {"rev-vdW-DF2": "Plane-wave PAW in the DFT code, with a cutoff of 510 eV (the middle of a smooth one), 3 × 3 k-points centred on Γ, Gaussian smearing of 0.15 eV extrapolated to zero, and a dipole correction. Spin is collinear, with a free moment. Each site and saddle is converged to 0.03 eV/Å on DFT's own forces, and each saddle's DFT curvature along its path is negative or nearly zero, unless a doubt says otherwise. Forces had an SCF tolerance of 1e-6 eV an atom, which is looser than the default. Each energy had the default, and the program's search for lower electronic states. In a magnetic slab that search keeps the order of the slab's moments.", "r²SCAN+rVV10": "Converged in the same way in the same cell, with a cutoff of 510 eV. Its points began at rev-vdW-DF2's, and it had no search of its own for other sites or paths.", "RPBE": "Converged in the same way in the same cell, with a cutoff of 510 eV. Its points began at rev-vdW-DF2's, and it had no search of its own for other sites or paths.", "search": "The learned potential PET-OMat-S v1.0.0, corrected to this case's 13 rev-vdW-DF2 points, proposed the structures. From 6 unlike places it found 2 sites and traced 2 paths between sites. Exchange with the surface's atoms isn't covered. Every energy here is DFT's, but which sites a saddle joins, and the stability of each point in other directions, rest on that corrected potential.", "left_out": "The energies have no zero-point or thermal part, and no spin–orbit coupling. The cell is neutral, and the surface has no defects but those named."}, "known_errors": ["Against 87 measured barriers on flat faces, mostly of metals, r²SCAN+rVV10's median error is 26% (0.08 eV), more often too high than too low, which misses our mark of 20%. Between cases that share an adatom or a substrate and differ by over 0.1 eV, it has the right order in 169 of 186 pairs, with a mean error of 47% of the mean difference. The measurements have errors too, and those of different laboratories sometimes differ severalfold. Only 9 of them aren't on metals (Ge(001), Si(001), TiO2(110), graphene), and there the median error is 31% (0.09 eV), or 26% in PBEsol.", "Against 26 measured adsorption energies of metal atoms, nearly all on metals, r²SCAN+rVV10's median error is 26% (0.53 eV; always guessing the measured median gives 15%), and it binds too strongly in 21. That misses our mark of 10%.", "A harder search from other starts, begun on another potential, was made for 19 random cases of this sort (4 slower ones, on the less symmetric faces above all, had not ended, and may do worse). It changed 1 of 18 barriers by over 0.03 eV (+0.12 eV), and 3 more had a value in only one of the searches. Rearranged structures are only met by chance, and it met one over 0.1 eV below the usual search's lowest in 4 of those cases. In one its lowest site was 0.1 eV (3%) lower.", "Thicker or wider slabs of this sort weren't tried with an adatom."], "meanings": "An adsorption energy is from the clean slab and the free atom, and is negative where the atom binds. A barrier for hopping is the highest saddle on the lowest route that was found from the adatom's lowest site to a copy of it, less that site's energy. A structure counts as rearranged, and not as a site, if an atom of the slab has left its place, or if the adatom lies over 2 Å below where it would touch the slab from above (by covalent radii).", "doubts": ["Some of these results are doubtful; see the notes after them."], "energies_eV": {"barrier for hopping, in the easiest direction": {"rev-vdW-DF2": 0.119, "r²SCAN+rVV10": 0.097, "RPBE": 0.102}, "adsorption energy": {"rev-vdW-DF2": -3.44, "r²SCAN+rVV10": -3.493, "RPBE": -3.042}}, "agreement_between_methods": ["The barrier for hopping spans 0.022 eV among these 3 methods, or 21% of their mean size.", "The adsorption energy spans 0.451 eV among these 3 methods, or 14% of their mean size.", "They agree on the sign of each energy that more than one of them gives."], "rates_per_second": {"about": "At 25, 100, 250 and 400 °C, for crossing one copy of that saddle from the site that its barrier counts from, by transition-state theory with no tunnelling or recrossing. Every method takes rev-vdW-DF2's prefactors, which treat the adatom alone, on a held slab, as a quantum harmonic oscillator. The prefactors haven't been checked against measurements, and an error of 0.1 eV in a barrier changes a rate 49-fold at 25 °C and 5.6-fold at 400 °C.", "hopping, in the easiest direction": {"prefactor": "2.0e12, 2.0e12, 2.0e12, 2.0e12 (from vibrations of 2.5, 2.5 and 5.6 THz at the site, and 3.3 and 5.3 THz across the saddle)", "note": "The barrier is under 3 kT from 250 °C in rev-vdW-DF2, r²SCAN+rVV10 and RPBE. The motion is then no longer by separate hops, and the rate is only a scale.", "rev-vdW-DF2": "2.0e10, 5.0e10, 1.4e11, 2.6e11", "r²SCAN+rVV10": "4.7e10, 1.0e11, 2.4e11, 3.8e11", "RPBE": "3.8e10, 8.5e10, 2.1e11, 3.5e11", "fastest_over_slowest": "2.4, 2, 1.6, 1.5"}}, "routes_in_rev-vdW-DF2": {"barrier for hopping, in the easiest direction": "Routes of this height span the whole plane. On the corrected potential one of them has 2 moves, of 1.7 and 1.7 Å, and advances by (-2.5, -1.5) Å."}, "sites_and_saddles_in_rev-vdW-DF2": {"lowest site": {"nearest_neighbours_A": "3 Ta at 2.70", "height_over_the_clean_slab's_outermost_atom_A": 2.09, "most_displaced_atom_of_the_slab": "Ta, by 0.03 Å", "adatom's_Bader_charge_e": 0.01, "adatom's_Hirshfeld_moment_muB": 3.69, "cell's_moment_muB": 2.38, "change_in_the_work_function_eV": -0.8, "atoms_around_the_adatom_A": "Cr 0.00 0.00 0.00; Ta -0.85 1.48 -2.09; Ta -0.85 -1.47 -2.09; Ta 1.70 0.00 -2.09; N 0.00 0.00 -3.56; Ta -3.36 0.00 -2.08; Ta 1.68 -2.91 -2.08; Ta 1.68 2.91 -2.08"}, "saddle of the hop": {"energy_over_the_lowest_site_eV": 0.119, "nearest_neighbours_A": "2 Ta at 2.61", "height_over_the_clean_slab's_outermost_atom_A": 2.11, "most_displaced_atom_of_the_slab": "Ta, by 0.05 Å", "adatom's_Bader_charge_e": 0.05, "adatom's_Hirshfeld_moment_muB": 3.76, "cell's_moment_muB": 2.41, "change_in_the_work_function_eV": -0.79, "adatom's_rough_share_of_the_motion_along_the_path": 0.98, "atoms_around_the_adatom_A": "Cr 0.00 0.00 0.00; Ta -1.32 0.71 -2.13; Ta 1.28 -0.79 -2.13; Ta 1.24 2.13 -2.08; Ta -1.28 -2.22 -2.07; N -0.44 -0.78 -3.57"}, "other site 1": {"energy_over_the_lowest_site_eV": 0.034, "nearest_neighbours_A": "3 Ta at 2.71", "height_over_the_clean_slab's_outermost_atom_A": 2.09, "most_displaced_atom_of_the_slab": "Ta, by 0.02 Å", "adatom's_Bader_charge_e": 0.01, "adatom's_Hirshfeld_moment_muB": 3.82, "cell's_moment_muB": 2.46, "change_in_the_work_function_eV": -0.77, "atoms_around_the_adatom_A": "Cr 0.00 0.00 0.00; Ta -1.71 0.00 -2.10; Ta 0.86 1.48 -2.10; Ta 0.86 -1.48 -2.10; N -0.85 1.47 -3.56; N 1.70 0.00 -3.56; N -0.85 -1.47 -3.56; Ta -1.69 2.93 -2.08; Ta -1.69 -2.93 -2.08; Ta 3.39 0.00 -2.08"}}, "clean_surface": {"work_function_eV": {"rev-vdW-DF2": 5.22, "r²SCAN+rVV10": 5.22, "RPBE": 4.92}, "top_layer's_d_band_centre_from_the_Fermi_level_eV": {"rev-vdW-DF2": {"Ta": 1.27}}, "largest_Hirshfeld_moment_of_an_atom_muB": {"rev-vdW-DF2": 0.0, "r²SCAN+rVV10": 0.32, "RPBE": 0.0}}, "free_atom": {"moment_muB": {"rev-vdW-DF2": 6.0, "r²SCAN+rVV10": 6.0, "RPBE": 6.0}}, "notes_on_the_results": {"doubts": ["For the clean slab, the program warned in r²SCAN+rVV10 that a lower magnetic order may exist.", "For the lowest site, other site 1 and clean slab, the program warned in r²SCAN+rVV10 that it couldn't confirm the electronic state as the lowest.", "The clean slab is magnetic in r²SCAN+rVV10 (up to 0.32 μB on an atom), but not in rev-vdW-DF2 and RPBE. That magnetism may be an error of the functional, which its values then carry."]}, "run_times": ["r²SCAN+rVV10 relaxation of a clean slab (84 atoms): 3,736 s on 16 vCPUs (AMD EPYC).", "rev-vdW-DF2 relaxation of a clean slab, 2 runs (84 atoms): 76 to 416 s each on 16 vCPUs (AMD EPYC).", "search for sites and paths on the learned potential PET-OMat-S v1.0.0 (85 atoms): 107 s on 8 vCPUs (AMD EPYC).", "rev-vdW-DF2 single points that steer the search in the DFT code, 3 runs (85 atoms): 234 to 322 s each on 16 vCPUs (AMD EPYC, Intel Xeon).", "search for sites and paths on the learned potential PET-OMat-S v1.0.0, corrected to the DFT points so far, 3 runs (85 atoms): 108 to 136 s each on 8 vCPUs (AMD EPYC).", "rev-vdW-DF2 points that settle a minimum, and its search for lower states, in the DFT code, 2 runs (85 atoms): 563 to 589 s each on 16 vCPUs (AMD EPYC).", "rev-vdW-DF2 points that settle a saddle, and its search for lower states, in the DFT code (85 atoms): 733 s on 16 vCPUs (AMD EPYC).", "rev-vdW-DF2 single point of a clean slab, with the search for lower states, in the DFT code (84 atoms): 363 s on 16 vCPUs (AMD EPYC).", "rev-vdW-DF2 states of a free atom in the DFT code (1 atoms): 26 s on 8 vCPUs (AMD EPYC).", "rev-vdW-DF2 single points for the adatom's vibrations in the DFT code, 2 runs (85 atoms): 592 to 618 s each on 16 vCPUs (AMD EPYC).", "r²SCAN+rVV10 single point of a clean slab, with the search for lower states, in the DFT code (84 atoms): 2,567 s on 16 vCPUs (AMD EPYC).", "r²SCAN+rVV10 states of a free atom in the DFT code (1 atoms): 31 s on 8 vCPUs (AMD EPYC).", "r²SCAN+rVV10 points that settle a minimum, and its search for lower states, in the DFT code, 2 runs (85 atoms): 4,323 to 10,562 s each on 16 vCPUs (Intel Xeon, Intel Xeon Platinum 8375C).", "r²SCAN+rVV10 points that settle a saddle, and its search for lower states, in the DFT code (85 atoms): 7,298 s on 16 vCPUs (AMD EPYC).", "RPBE relaxation of a clean slab, 2 runs (84 atoms): 134 to 441 s each on 16 vCPUs (AMD EPYC).", "RPBE single point of a clean slab, with the search for lower states, in the DFT code (84 atoms): 514 s on 16 vCPUs (AMD EPYC).", "RPBE states of a free atom in the DFT code (1 atoms): 25 s on 8 vCPUs (AMD EPYC 9755).", "RPBE points that settle a minimum, and its search for lower states, in the DFT code, 2 runs (85 atoms): 767 to 826 s each on 16 vCPUs (Intel Xeon 6975P-C).", "RPBE points that settle a saddle, and its search for lower states, in the DFT code (85 atoms): 2,337 s on 16 vCPUs (AMD EPYC)."]}